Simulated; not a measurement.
{"formula": "K3(CO3)F", "space_group": "R-3c", "property": "point defect", "of": {"defect": "K vacancy"}, "method": {"name": "r²SCAN supercell at one k-point, searched from several starting structures in PBEsol, corrected for its size, and set against HSE06's band edges", "program": "VASP 6.6.1, with our DFT code for the band edges and the permittivity, and pydefect 0.10.1 for the correction"}, "notes": ["Charges from +1 to −1 were calculated, in a supercell of 64 atoms whose images lie 10.1 Å apart. There, at one mean-value k-point, away from Γ, VASP relaxed six defect structures with PBEsol, and then, with r²SCAN, the best at each charge that the defect held. A relaxation stops, often at its first step in the second functional, once it is predicted to gain under 4 meV more in the first or 8 meV in the second, and that gain is counted. One that runs out of steps may have up to 50 meV left. The size correction (after Kumagai and Oba) uses a static permittivity of 6.0 to 6.6 by axis.", "The remaining notes are on the crystal's structure and ground state.", "The gap in r²SCAN is typically 20 to 30% too narrow, by our tests."], "caution": "Some of these results are doubtful; see the notes after them.", "structure": {"cell": {"a": 7.421, "c": 16.106}, "sites": [["K", "18e", 0.4305, 0, 0.25], ["C", "6a", 0, 0, 0.25], ["O", "18e", 0.8254, 0, 0.25], ["F", "6b", 0, 0, 0]], "relaxed_in": "r²SCAN", "starting_structure": "a measured one from the Crystallography Open Database"}, "values": {"stable_charges": null, "transition_levels": null, "formation_energy_with_fermi_level_at_valence_band_top_eV": null, "formation_energy_with_fermi_level_in_mid_gap_eV": null}, "ground_state": {"method": "r²SCAN", "program": "our DFT code", "energy_above_hull_meV_per_atom": 3, "magnetic_order": "none"}, "notes_on_the_results": {"notes": ["The band edges are HSE06's, by our DFT code, 5.9 eV apart. Aligned by the mean electrostatic potential, HSE06's valence-band top lies 0.89 eV below r²SCAN's, and its conduction-band bottom 0.30 eV above r²SCAN's, whose gap is 4.68 eV with the supercell's settings. Unless it is said below, a deep level stays put while those edges move, so its depth changes by that edge's shift.", "The defect's levels aren't settled, since at a charge of +1 a run didn't finish or didn't settle.", "The study goes on without counting those runs of the defect, so none of the numbers below is settled. That leaves no calculated state at a charge of +1, though one there may be stable. It may lie far lower, so any formation energy below may be far too high, and any charge beyond those that were calculated is a guess. As the Fermi level rises through the gap, the defect's charge goes from 0 to −1. (0/−1) lies 1.84 eV above the valence-band top and 4.04 eV below the conduction-band bottom: its hole traps itself on and around one O (one with 1 C and 4 K neighbours). That comes from the closed shell's own orbital, counted from the band edge, which avoids the self-interaction that spreads such a carrier. This level moves with that edge, so HSE06's shift is no part of its depth.", "At a charge of −1, its 2 nearest F (at first 2.58 Å away) move about 0.05 Å outwards, and its 5 nearest O (at first 2.78 to 2.93 Å away) move by 0.1 to 0.4 Å outwards. At a charge of 0 the defect has the trapped hole. 37% of its orbital is on one O, with 61% in all on two more O nearby. The first O's bond to C, of 1.30 Å, shortens by 0.03 Å, and its 4 bonds to K, of 2.76 to 2.92 Å, lengthen by between 0.06 and 0.24 Å.", "Formation energy, not settled: −0.75 eV with the Fermi level in mid-gap (0.35 eV at the valence-band top and −3.68 eV at the conduction-band bottom), under the conditions of growth that favour the defect most, with a chemical potential, counted from the element at 0 K, of −2.98 eV for K, in equilibrium with O₂ gas at 1000 K and 1 bar, solid K₂CO₃ from the Materials Project and solid K₂C₂O₅ from our own calculations. Under the conditions that favour it least, it costs 2.98 eV more. Where the energy is below zero, the defect would form until it had moved the Fermi level. These energies put the crystal 3 meV per atom above its competing phases of other formulas, which is within the functional's error, so it is taken as level with them, which narrows the chemical potentials' range or fixes them.", "At a charge of 0 the defect can capture an electron from the conduction-band bottom, which frees 4.04 eV. Its luminescence isn't settled, since its levels aren't, so these numbers are only for information. The atoms then move, by 3.9 amu^½ Å in mass-weighted distance, and give 1.26 eV to phonons, so the emission peaks at 2.77 eV. Of that relaxation, 0.55 eV is the correction for the cell's size, mostly for the ions' polarisation beyond it. The motion and its forces are only those within the cell. By the forces that set off that motion, the phonons' mean energy is 75 meV, and so the Huang–Rhys factor is 17. That makes the band 0.72 eV wide at half its height in the cold, and 0.77 eV at 300 K. The two states' parabolas cross 1.5 eV up, which is the classical barrier to capture without light. Any error in HSE06's gap passes into these energies.", "At a charge of +1 at least one starting structure didn't settle, or rearranged the whole cell, and is left out."], "on_the_method": {"known_error": "This sort of defect wasn't checked systematically, but donors' levels deeper than 0.1 eV were 0.4 eV from measured ones on average, and anion vacancies' 0.6 eV; formation energies were 0.5 eV off for Schottky and Frenkel pairs, nearly all in halides, and a like calculation of neutral oxygen vacancies was 0.8 eV off."}}, "run_times": {"this_property": ["Our DFT code, r²SCAN single point (16 atoms, 50 k-points): 9 s on 4 vCPUs (AMD EPYC).", "Our DFT code, HSE06 single point (16 atoms, 3×3×3 k-mesh): 16 s on 16 vCPUs (AMD EPYC).", "Our DFT code, r²SCAN single point with band energies (16 atoms, 80 k-points, bands at 4 k-points): 12 s on 4 vCPUs (AMD EPYC).", "Our DFT code, r²SCAN DFPT Γ-point phonons, permittivity and Born charges with their ground state (16 atoms, 50 k-points, further k-points of its own for the field's response): 29 s on 16 vCPUs (AMD EPYC).", "pydefect, finite-size charge corrections, 14 runs: 2 to 5 s each on 4 vCPUs, summing to 47 s.", "Its runs, timed or not, include those on the perfect crystal, and any on an element, but not those behind its hull of competing phases."]}}